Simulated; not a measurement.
{"formula": "Bi4O3(BO3)2", "space_group": "P2_1/c", "property": "relaxed structure and ground state", "method": {"name": "B3LYP", "program": "dft", "in_general": "The crystal is relaxed with density functional theory in a plane-wave PAW code, using B3LYP, a hybrid functional that was fitted to molecules, with a fifth of exact exchange, with spin. DFT starts from a learned potential's guess (PET-MAD or PET-OMat) where that lies near the starting structure, and from the starting structure too where the guess goes far. A few collinear magnetic orders are tried wherever a moment survives, and the relaxation keeps the starting symmetry unless such an order lowers it. All this is at 0 K, for perfectly ordered crystals, without zero-point energy, spin–orbit coupling, a Hubbard U or long-range dispersion forces. Here r²SCAN relaxes each crystal first and searches its magnetic orders. B3LYP then relaxes it again on a coarser k-mesh, and its energy is corrected to the usual mesh by the change that r²SCAN shows between the two. In HSE06, where we tested it, that leaves an error of about 2 meV per atom in an insulator, and up to 20 in a metal. Where both functionals give a crystal no moments and a gap of over 0.15 eV, and r²SCAN shows that the coarser mesh displaces its structure, that is corrected in the same way.", "caveats": ["Spin–orbit coupling, which is left out, may narrow this gap. In our tests on 266 insulators with bismuth, pooled over methods from PBE and r²SCAN to hybrids and G₀W₀, it took 0.45 eV off the gap in the median, and up to 1.7."]}, "values": {"volume_Å3_per_atom": 14.41, "density_g_per_cm3": 7.69, "formation_energy_eV_per_atom": -1.706, "band_gap_eV": 4.41, "least_direct_gap_eV": 4.41, "magnetic_order": "none"}, "structure": {"cell": {"a": 11.315, "b": 6.785, "c": 11.26, "beta": 90.08}, "sites": [["Bi", "4e", 0.0072, 0.0819, 0.1555], ["Bi", "4e", 0.1547, 0.5782, 0.0186], ["Bi", "4e", 0.3031, 0.0615, 0.9853], ["Bi", "4e", 0.4984, 0.0134, 0.3487], ["B", "4e", 0.2554, 0.2438, 0.7645], ["B", "4e", 0.272, 0.731, 0.2441], ["O", "4e", -0.0032, 0.6132, 0.9016], ["O", "4e", 0.1151, 0.5901, 0.5024], ["O", "4e", 0.1558, 0.6812, 0.2168], ["O", "4e", 0.1846, 0.2372, 0.8656], ["O", "4e", 0.2136, 0.1824, 0.1594], ["O", "4e", 0.3069, 0.7303, 0.8575], ["O", "4e", 0.3503, 0.7657, 0.6486], ["O", "4e", 0.3674, 0.1719, 0.7795], ["O", "4e", 0.4221, 0.1551, 0.5108]], "relaxed_in": "B3LYP", "starting_structure": "a measured one from the Crystallography Open Database", "before_relaxation": {"space_group": "P2_1/c", "cell": {"a": 11.107, "b": 6.627, "c": 11.044, "beta": 91.04}, "sites": [["Bi", "4e", 0.0022, 0.0768, 0.1592], ["Bi", "4e", 0.157, 0.5622, 0.0187], ["Bi", "4e", 0.3053, 0.0476, 0.9915], ["Bi", "4e", 0.492, 0.0177, 0.3469], ["B", "4e", 0.2514, 0.2352, 0.7668], ["B", "4e", 0.2712, 0.742, 0.2476], ["O", "4e", 0.0024, 0.6053, 0.8942], ["O", "4e", 0.1194, 0.6055, 0.502], ["O", "4e", 0.16, 0.6795, 0.2197], ["O", "4e", 0.1788, 0.2291, 0.8674], ["O", "4e", 0.2108, 0.1861, 0.1593], ["O", "4e", 0.3112, 0.7092, 0.8597], ["O", "4e", 0.353, 0.7461, 0.6465], ["O", "4e", 0.3642, 0.1565, 0.7818], ["O", "4e", 0.4203, 0.1528, 0.5125]]}}, "measured": ["Measured at an unlisted temperature: a = 11.107 Å, b = 6.627 Å, c = 11.044 Å and β = 91.04° (Hyman and Perloff, Acta Crystallographica B, 1972; COD 2105402). The relaxed volume is 6.4% larger. In the measured cell, the relaxed fractional coordinates put every atom within 0.15 Å of its measured place."], "notes_on_the_results": {"notes": ["Relaxed Bi₄O₃(BO₃)₂: space group P2_1/c, 60 atoms in the primitive cell, 14.41 Å³ per atom, 7.69 g/cm³", "Neighbours: Bi1 has 5 O at 2.17 to 2.44 Å. Bi2 has 7 O (4 at 2.23 to 2.34 and 3 at 2.71 to 2.90 Å) [1 more O at 3.19 Å]. Bi3 has 7 O at 2.24 to 2.93 Å. Bi4 has 6 O at 2.15 to 2.73 Å. B1 and B2 have 3 O at 1.36 to 1.39 Å. O1 and O9 have 3 Bi at 2.15 to 2.36 Å. O2 has 4 Bi at 2.25 to 2.42 Å. O3 and O5 have 1 B at 1.37 to 1.39 Å and 2 Bi at 2.34 to 2.44 Å. O4 has 1 B at 1.39 Å and 2 Bi at 2.24 and 2.90 Å. O6 and O8 have 1 B at 1.36 to 1.37 Å and 3 Bi at 2.44 to 2.73 Å. O7 has 1 B at 1.39 Å and 3 Bi (1 at 2.28, 1 at 2.86 and 1 at 2.93 Å). The shortest Bi–B distance is 2.83 Å and Bi–Bi 3.41 Å.", "Formation energy: −1.706 eV per atom, from rhombohedral Bi (space group R-3m), α-rhombohedral B (space group R-3m) and O₂ molecules.", "Magnetism: no moments.", "r²SCAN had relaxed the crystal to 13.65 Å³ per atom.", "Band gap (B3LYP): 4.41 eV, direct, at Γ. Spin–orbit coupling, which is left out, may narrow this gap. In our tests on 266 insulators with bismuth, pooled over methods from PBE and r²SCAN to hybrids and G₀W₀, it took 0.45 eV off the gap in the median, and up to 1.7. On this structure r²SCAN's gap is 3.24 eV, and direct."]}, "run_times": {"this_calculation": ["The learned potential PET-MAD, first guess at the structure, which DFT may not use (60 atoms): 16 s on 4 vCPUs (AMD EPYC).", "r²SCAN single point, 3 runs (60 atoms): from 16 s (12 k-points, spin-polarised) to 48 s (54 k-points) on 16 vCPUs, summing to 96 s.", "r²SCAN single point (60 atoms, 4 k-points): 24 s on 4 vCPUs (Intel Xeon).", "r²SCAN relaxation (60 atoms, 12 k-points, 9 steps): 43 s on 16 vCPUs (Intel Xeon).", "B3LYP relaxation (60 atoms, 4 k-points, 9 steps): 2.2 min on 16 vCPUs (AMD EPYC).", "r²SCAN single point with band energies, 2 runs (60 atoms, 12 k-points): 22 s (bands at 5 k-points) and 38 s (bands at 51 k-points) on 16 vCPUs (AMD EPYC).", "B3LYP single point (60 atoms, 12 k-points): 39 s on 32 vCPUs (AMD EPYC).", "Together these used 1.9 vCPU-hours."]}}